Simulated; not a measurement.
{"formula": "La2YRhO6", "space_group": "P2_1/c", "property": "point defect", "of": {"defect": "O vacancy", "site": ["O", "4e", 0.1536, 0.0382, 0.2612]}, "method": {"name": "HSE06 supercell at one k-point, with the atoms held where r²SCAN left them after a search in PBEsol, and corrected for its size", "program": "VASP 6.6.1, with our DFT code for the band gap and the permittivities, and pydefect 0.10.1 for the correction", "known_error": "Seven anion vacancies' levels were 0.5 eV from measured ones on average."}, "notes": ["In such a compound of Rh, HSE06's gap may be too wide as well as too narrow, and the levels' depths err with it.", "The remaining notes are on the crystal's structure and ground state.", "In our tests on compounds of Rh, Ir, Pd, Pt or Au with oxygen or a halogen, the gap in r²SCAN was typically 30 to 50% narrower than HSE06's, which may itself be too wide."], "caution": "Some of these results are doubtful; see the notes after them.", "values": {"host_band_gap_eV": 3.63, "stable_charges": [2, 1, 0], "further_charges_may_be_stable": true, "transition_levels": [{"charges": "+2/+1", "above_valence_band_eV": 0.61, "below_conduction_band_eV": 3.02}, {"charges": "+1/0", "above_valence_band_eV": 1.33, "below_conduction_band_eV": 2.3}]}, "structure": {"cell": {"a": 5.712, "b": 5.904, "c": 9.88, "beta": 124.25}, "sites": [["La", "4e", 0.2673, 0.0536, 0.7509], ["Y", "2a", 0, 0, 0], ["Rh", "2d", 0.5, 0, 0.5], ["O", "4e", 0.1536, 0.0382, 0.2612], ["O", "4e", 0.2649, 0.6949, 0.0554], ["O", "4e", 0.3678, 0.2098, 0.0563]], "relaxed_in": "r²SCAN", "starting_structure": "a calculated one from the Alexandria database"}, "ground_state": {"method": "r²SCAN", "program": "our DFT code", "energy_above_hull_meV_per_atom": 32, "magnetic_order": "none"}, "notes_on_the_results": {"notes": ["Charges from +2 to 0 were calculated, in a supercell of 80 atoms whose images lie 11.4 Å apart. There, at one mean-value k-point, away from Γ, VASP relaxed eight defect structures with PBEsol, and then, with r²SCAN, the best at each charge that the defect held. A relaxation stops, often at its first step in the second functional, once it is predicted to gain under 4 meV more in the first or 8 meV in the second, and that gain is counted. One that runs out of steps may have up to 50 meV left. The size correction (after Kumagai and Oba) uses a static permittivity of 21 to 23 by axis. Of three sites it is on the one that is lowest at a charge of +2, by 0.07 and 0.13 eV in PBEsol. Its other charges were started only there, and on another site its levels may differ.", "VASP then ran HSE06 on three of the defect's structures and on the perfect cell, with the atoms held. Those are the states that were stable in r²SCAN or might become so, and the hybrid hasn't tested any other charge. The valence-band top is the perfect cell's highest level, moved by r²SCAN's step from its k-point to the true top, and the gap of 3.6 eV is HSE06's by our DFT code.", "As the Fermi level rises through the gap, the defect's charge goes from +2 to +1, then 0. (+2/+1) lies 0.61 eV above the valence-band top and 3.02 eV below the conduction-band bottom. (+1/0) lies 1.33 eV above the valence-band top and 2.30 eV below the conduction-band bottom. No negative state was found to be stable in the gap.", "Counting from the valence-band top, the study from r²SCAN's energies, in the same gap, has (+2/+1) at 0.68 eV; (+1/0) at 1.29 eV.", "At a charge of +2, its nearest Rh (at first 2.07 Å away) moves about 0.1 Å outwards, its nearest Y (at first 2.22 Å away) moves about 0.15 Å outwards, and its 2 nearest La (at first 2.40 to 2.51 Å away) move about 0.2 Å outwards. At a charge of +1, with one unpaired electron and 71% of the atoms' spin on one Rh, its nearest Rh (at first 2.07 Å away) moves about 0.1 Å inwards, its nearest Y (at first 2.22 Å away) moves about 0.1 Å outwards, and its 2 nearest La (at first 2.40 to 2.51 Å away) move about 0.15 Å outwards. At a charge of 0, its nearest Rh (at first 2.07 Å away) moves about 0.4 Å inwards, its nearest Y (at first 2.22 Å away) moves by under 0.05 Å on average, and its 2 nearest La (at first 2.40 to 2.51 Å away) move about 0.05 Å outwards.", "No run was made at a negative charge, since the search stops where PBEsol shows no level of the defect's own for more electrons, so such a state isn't ruled out."]}, "run_times": {"this_property": ["Our DFT code, r²SCAN single point (20 atoms, 36 k-points): 19 s on 4 vCPUs (Intel Xeon).", "Our DFT code, HSE06 single point with band energies (20 atoms, 36 k-points, bands at 6 k-points): 3.5 min on 16 vCPUs (Intel Xeon).", "Our DFT code, r²SCAN single point with band energies (20 atoms, 80 k-points, bands at 4 k-points): 24 s on 4 vCPUs (Intel Xeon).", "Our DFT code, r²SCAN DFPT Γ-point phonons, permittivity and Born charges with their ground state (20 atoms, 60 k-points, further k-points of its own for the field's response): 96 s on 16 vCPUs (Intel Xeon).", "pydefect, finite-size charge corrections, 10 runs: 2 to 3 s each on 4 vCPUs, summing to 23 s.", "Its runs, timed or not, include those on the perfect crystal, and the semilocal search for the defect's structures."]}}